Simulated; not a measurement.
{"formula": "Na3Al(PO4)2", "space_group": "C2/m", "property": "effective masses", "method": {"name": "r²SCAN without spin–orbit coupling or phonons, as the bare bands' conductivity masses, averaged over each edge's carriers at 300 K", "program": "The DFT code and BoltzTraP2 26.3.1", "known_error": "In our tests against HSE06 with spin–orbit coupling, r²SCAN's mean masses were 8% off for the electrons of 12 semiconductors and 13% off for the holes of nine, which were mostly too light."}, "notes": ["A carrier's mass is the harmonic mean over directions.", "The distance to the next band is the least at one k-point, among the states within 0.1 eV of the edge.", "Coordinates of k are in the reciprocal axes of the conventional cell.", "The remaining notes are on the crystal's structure and ground state.", "The gap in r²SCAN is typically 20 to 30% too narrow, by our tests."], "values": {"electron_mass_mₑ": 0.5, "electron_masses_by_direction_mₑ": {"at 8° from [10−1]": 0.47, "across that direction": 0.51}, "electron_density_of_states_mass_mₑ": 0.49, "effective_density_of_conduction_states_at_300_K_per_cm3": 8.7e+18, "conduction_bottom_at": "Γ", "distance_to_the_next_conduction_band_eV": 2.95, "hole_mass_mₑ": 2.0, "hole_masses_by_direction_mₑ": {"at 18° from [101]": 1.3, "along b": 1.5, "at 8° from [10−1]": 11}, "hole_density_of_states_mass_mₑ": 2.7, "effective_density_of_valence_states_at_300_K_per_cm3": 1.1e+20, "valence_top_at": "zone-boundary point k = (1, 0, 0)", "distance_to_the_next_valence_band_eV": 0.47}, "structure": {"cell": {"a": 8.299, "b": 5.211, "c": 6.972, "beta": 90.69}, "sites": [["Na", "2a", 0, 0, 0], ["Na", "4i", 0.3057, 0, 0.7713], ["Al", "2c", 0, 0, 0.5], ["P", "4i", 0.3464, 0, 0.2862], ["O", "4i", 0.2196, 0, 0.4441], ["O", "4i", 0.2673, 0, 0.0905], ["O", "8j", 0.0439, 0.2581, 0.6935]], "relaxed_in": "r²SCAN", "starting_structure": "a calculated one, made by putting other elements into a structure from the Materials Project or the Crystallography Open Database and relaxing it with the learned potential PET-OMat"}, "ground_state": {"method": "r²SCAN", "program": "dft", "energy_above_hull_meV_per_atom": 0, "magnetic_order": "none"}, "run_times": {"this_property": ["r²SCAN single point with band energies, 5 runs (14 atoms, 60 k-points): from 4 s (bands at 105 k-points) to 14 s (bands at 320 k-points) on 16 vCPUs (AMD EPYC), summing to 44 s.", "BoltzTraP2, band interpolation and Boltzmann transport (14 atoms, 3 bands, 617 irreducible k-points): 9 s on 4 vCPUs (AMD EPYC).", "Together these used 12 vCPU-minutes."]}}